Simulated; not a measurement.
{"title": "The residual resistivity of Cu (fcc) with Rh on sites of Cu, 2.9 for each 100 of all its sites", "composition, at.%": {"Cu": 97.1, "Rh": 2.9}, "the perfect crystal": "Cu (fcc), Fm-3m (225)", "series": ["The residual resistivity of Cu (fcc) with Rh on sites of Cu", "The residual resistivity of Cu (fcc) with defects, about 3 for each 100 of all the crystal's sites", "The residual resistivity of metals with Rh on sites of the host, about 3 for each 100 of all the crystal's sites"], "method": "The Kubo–Greenwood formula, summed by our own script on the levels and velocities of plane-wave PAW DFT in VASP 6.6.1, in r²SCAN, PBEsol and LDA, all on structures that PBEsol relaxed at 400 eV on 2×2×2 k-points. Each method has one self-consistent run on each cell, on 8 other inequivalent k-points, at 400 eV, with a Gaussian smearing of 0.1 eV and the PBE PAW datasets Cu and Rh. The runs have no spin, and no moments were tried. A periodic cell conducts perfectly by itself, so each one's conductivity, as a mean over directions, was summed with an added scattering rate η of 0.1 to 0.5 eV (a Lorentzian's half width), and fitted to 1/(ρ + aη) + cη. The result is the cells' mean ρ, and the extrapolation is our own. The atoms are at rest, so it leaves out phonons, as well as grain boundaries, surfaces, spin–orbit coupling and localisation beyond the cell.", "structures found by": "Three supercells of different shapes each had 208 Cu sites. In each, 6 random Cu atoms were replaced by Rh. Each cell was shaken and relaxed on the learned potential PET-MAD, and PBEsol then relaxed its atoms and its cell. The disorder is frozen in, and wasn't annealed. We didn't calculate whether the crystal would hold so much, or would hold it in this form, so a real film may instead have other defects, clusters or a second phase.", "our tests": "We compared about 680 of our results with about 3 defects for each 100 sites, in PBEsol, with the dilute limit by another method and program, which they needn't match exactly. In hosts with ample carriers, about 530 defects with no spin gave a median of 0.99 times that limit, with four fifths between 0.78 and 1.22 times, and all between 0.3 and 2.5. Another 70 weak scatterers, whose limit is under 5 µΩ·cm, gave 0.8 to 2.3 times, and 34 that were run with spin 0.2 to 1.9. In semimetals and other hosts with few carriers, 46 gave 0.1 to 3.3 times. That leaves out the cases that we call unresolved and ten whose guests lay in another place, and no larger amount was compared. The functionals share these errors, so their spread is no bound on them.", "lab check": "This method narrowly passed its lab check on crystals. r²SCAN (or PBEsol, for three with moments) was off by a factor of 1.32 on average, where our limit for passing is 1.35, against the measured residual resistivities of 21 crystals with 2 to 26% of vacancies or solutes. It gave 0.6 to 1.3 times the measured value, but 3.5 times for one nitride whose perfect crystal is unstable. It put in the right order all ten pairs that differ only in amount, and whose measured values differ by over 20%. None had interstitials or exchanged atoms, and none was of NiAl, TiN, Ru, Mo, Rh or Ir.", "results": {"r²SCAN": {"the residual resistivity, in µΩ·cm": 9.4, "the same from each cell alone, µΩ·cm": [11.2, 8.5, 8.5], "the same from η of 0.2 to 0.6 eV, µΩ·cm": 10.6, "the same for the perfect crystal, which should give zero, µΩ·cm": 0.0, "states at the Fermi level, per eV and atom": 0.29, "the perfect crystal's states there": 0.29}, "PBEsol": {"the residual resistivity, in µΩ·cm": 9.6, "the same from each cell alone, µΩ·cm": [11.6, 8.6, 8.6], "the same from η of 0.2 to 0.6 eV, µΩ·cm": 10.8, "the same for the perfect crystal, which should give zero, µΩ·cm": 0.0, "states at the Fermi level, per eV and atom": 0.31, "the perfect crystal's states there": 0.31}, "LDA": {"the residual resistivity, in µΩ·cm": 9.7, "the same from each cell alone, µΩ·cm": [11.7, 8.6, 8.8], "the same from η of 0.2 to 0.6 eV, µΩ·cm": 10.8, "the same for the perfect crystal, which should give zero, µΩ·cm": 0.0, "states at the Fermi level, per eV and atom": 0.31, "the perfect crystal's states there": 0.31}}, "the methods' range, as % of their mean": 3, "the resistivity over the number of defects for each 100 of all the sites, µΩ·cm": {"r²SCAN": 3.3, "PBEsol": 3.3, "LDA": 3.4}, "each element's rough share of the states at the Fermi level within the atoms' spheres, in r²SCAN, %": {"Cu": 88, "Rh": 12}, "the relaxed cells, in PBEsol": {"density, g/cm³": 9.45, "the perfect crystal's density, g/cm³": 9.37, "swelling over the perfect crystal with as many sites, % by volume (unsure by 0.5 points or more)": 0.9, "the largest principal strain of any cell against the perfect crystal, at equal volumes, % (unsure by up to 2 points)": 0.2, "rms move of the atoms from their sites, Å": 0.02, "shortest and typical distance from an atom of the first element to the nearest of the second, Å": {"Rh–Rh": [2.58, 3.95], "Rh–Cu": [2.53, 2.54], "Cu–Cu": [2.48, 2.51]}}, "the first cell": {"vectors, Å": [[3.562, -8.928, 8.934], [3.558, -7.142, -10.718], [12.473, 5.362, 0.003]], "atoms, Å": [["Cu", 16.05, -3.55, -8.91], ["Cu", 16.05, -5.37, -7.1], ["Cu", 16.03, -7.15, -5.34], ["Cu", 14.25, -10.71, -3.56], ["Cu", 16.03, -8.92, -3.56], ["Cu", 17.81, -7.14, -3.56], ["Cu", 14.25, -12.46, -1.76], ["Cu", 16.04, -10.69, -1.78], ["Cu", 17.81, -8.92, -1.77], ["Cu", 10.7, -5.34, -8.93], ["Cu", 12.46, -3.54, -8.92], ["Cu", 14.26, -1.78, -8.92], ["Cu", 8.92, -8.94, -7.11], ["Cu", 10.69, -7.14, -7.13], ["Cu", 12.45, -5.36, -7.12], ["Cu", 14.25, -3.56, -7.12], ["Cu", 8.9, -10.72, -5.35], ["Cu", 10.69, -8.93, -5.34], ["Cu", 12.47, -7.14, -5.34], ["Cu", 14.25, -5.36, -5.35], ["Cu", 16.03, -3.57, -5.34], ["Cu", 8.91, -12.49, -3.57], ["Cu", 10.68, -10.71, -3.57], ["Cu", 12.47, -8.93, -3.56], ["Cu", 14.25, -7.14, -3.56], ["Cu", 16.03, -5.35, -3.56], ["Cu", 8.89, -14.26, -1.78], ["Cu", 10.68, -12.49, -1.78], ["Cu", 12.46, -10.7, -1.78], ["Cu", 14.25, -8.92, -1.78], ["Cu", 16.03, -7.14, -1.78], ["Cu", 14.25, -10.69, 0.01], ["Cu", 16.04, -8.92, 0.01], ["Cu", 17.81, -7.13, 0.01], ["Cu", 5.32, -7.11, -8.9], ["Cu", 7.13, -5.31, -8.89], ["Cu", 8.91, -3.56, -8.92], ["Cu", 5.32, -8.93, -7.11], ["Cu", 7.13, -7.12, -7.11], ["Cu", 8.92, -5.34, -7.13], ["Cu", 10.69, -3.56, -7.14], ["Cu", 12.46, -1.78, -7.14], ["Cu", 14.24, 0.01, -7.14], ["Cu", 5.34, -10.73, -5.34], ["Cu", 7.13, -8.94, -5.36], ["Cu", 8.91, -7.14, -5.35], ["Cu", 10.68, -5.36, -5.34], ["Cu", 12.46, -3.57, -5.35], ["Cu", 14.24, -1.8, -5.37], ["Cu", 7.13, -10.72, -3.56], ["Cu", 8.9, -8.93, -3.57], ["Cu", 10.69, -7.14, -3.56], ["Cu", 12.47, -5.36, -3.57], ["Cu", 14.25, -3.57, -3.57], ["Cu", 7.12, -12.49, -1.78], ["Cu", 8.9, -10.71, -1.78], ["Cu", 10.68, -8.93, -1.78], ["Cu", 12.47, -7.14, -1.78], ["Cu", 14.25, -5.35, -1.78], ["Cu", 16.03, -3.57, -1.78], ["Cu", 7.11, -14.27, 0.01], ["Cu", 8.9, -12.49, 0.01], ["Cu", 10.69, -10.71, 0.01], ["Cu", 12.46, -8.92, 0.0], ["Cu", 14.25, -7.14, 0.0], ["Cu", 16.03, -5.35, 0.0], ["Cu", 12.47, -10.7, 1.79], ["Cu", 14.24, -8.92, 1.78], ["Cu", 16.03, -7.13, 1.78], ["Cu", 3.55, -7.14, -7.14], ["Cu", 5.34, -5.34, -7.14], ["Cu", 7.13, -3.55, -7.13], ["Cu", 5.35, -7.15, -5.35], ["Cu", 7.13, -5.35, -5.35], ["Cu", 8.91, -3.57, -5.36], ["Cu", 10.68, -1.78, -5.36], ["Cu", 12.44, 0.01, -5.38], ["Cu", 5.35, -8.94, -3.57], ["Cu", 7.12, -7.15, -3.58], ["Cu", 8.9, -5.36, -3.57], ["Cu", 10.68, -3.58, -3.57], ["Cu", 12.44, -1.81, -3.57], ["Cu", 5.34, -10.71, -1.78], ["Cu", 7.13, -8.93, -1.78], ["Cu", 8.91, -7.15, -1.78], ["Cu", 10.68, -5.36, -1.78], ["Cu", 12.46, -3.58, -1.78], ["Cu", 14.25, -1.81, -1.77], ["Cu", 7.12, -10.71, 0.0], ["Cu", 8.91, -8.93, 0.0], ["Cu", 10.69, -7.14, 0.0], ["Cu", 12.46, -5.35, 0.0], ["Cu", 14.25, -3.57, 0.0], ["Cu", 7.12, -12.49, 1.79], ["Cu", 8.9, -10.71, 1.79], ["Cu", 10.69, -8.92, 1.79], ["Cu", 12.46, -7.13, 1.78], ["Cu", 14.25, -5.35, 1.78], ["Cu", 16.03, -3.56, 1.78], ["Cu", 12.48, -8.92, 3.57], ["Cu", 14.25, -7.13, 3.56], ["Cu", 16.02, -5.34, 3.56], ["Cu", 3.58, -5.36, -5.39], ["Cu", 5.35, -3.57, -5.37], ["Cu", 7.14, -1.78, -5.37], ["Cu", 3.58, -7.16, -3.57], ["Cu", 5.35, -5.36, -3.58], ["Cu", 7.13, -3.57, -3.58], ["Cu", 8.91, -1.79, -3.58], ["Cu", 10.69, 0.0, -3.58], ["Cu", 12.43, 1.81, -3.58], ["Cu", 5.35, -7.15, -1.79], ["Cu", 7.13, -5.37, -1.79], ["Cu", 8.9, -3.58, -1.79], ["Cu", 10.68, -1.8, -1.79], ["Cu", 12.43, -0.01, -1.77], ["Cu", 5.34, -8.92, 0.0], ["Cu", 7.13, -7.15, 0.0], ["Cu", 8.91, -5.36, 0.0], ["Cu", 10.68, -3.57, 0.0], ["Cu", 12.46, -1.8, 0.0], ["Cu", 14.25, -0.01, -0.01], ["Cu", 5.34, -10.7, 1.78], ["Cu", 7.12, -8.92, 1.79], ["Cu", 8.91, -7.14, 1.79], ["Cu", 10.69, -5.35, 1.79], ["Cu", 12.46, -3.56, 1.78], ["Cu", 14.26, -1.79, 1.78], ["Cu", 7.12, -10.71, 3.57], ["Cu", 8.91, -8.92, 3.56], ["Cu", 10.7, -7.13, 3.57], ["Cu", 12.47, -5.34, 3.56], ["Cu", 14.25, -3.56, 3.57], ["Cu", 12.5, -7.13, 5.34], ["Cu", 14.25, -5.33, 5.35], ["Cu", 16.03, -3.56, 5.35], ["Cu", 17.8, -7.12, 3.55], ["Cu", 3.58, -3.59, -3.62], ["Cu", 5.37, -1.79, -3.61], ["Cu", 7.14, -0.01, -3.6], ["Cu", 3.58, -5.36, -1.78], ["Cu", 5.37, -3.6, -1.8], ["Cu", 7.13, -1.78, -1.8], ["Cu", 8.92, -0.02, -1.79], ["Cu", 10.67, 1.8, -1.78], ["Cu", 12.46, 3.59, -1.79], ["Cu", 3.56, -7.14, 0.0], ["Cu", 5.35, -5.37, 0.0], ["Cu", 7.14, -3.58, 0.0], ["Cu", 8.89, -1.8, 0.0], ["Cu", 10.67, -0.03, -0.01], ["Cu", 12.47, 1.78, -0.01], ["Cu", 5.34, -7.14, 1.78], ["Cu", 7.14, -5.36, 1.79], ["Cu", 8.91, -3.57, 1.79], ["Cu", 10.68, -1.78, 1.79], ["Cu", 12.48, -0.03, 1.79], ["Cu", 5.34, -8.92, 3.56], ["Cu", 7.12, -7.13, 3.56], ["Cu", 8.91, -5.35, 3.56], ["Cu", 10.69, -3.56, 3.57], ["Cu", 12.47, -1.79, 3.58], ["Cu", 14.25, -0.01, 3.59], ["Cu", 5.31, -10.72, 5.33], ["Cu", 7.12, -8.9, 5.32], ["Cu", 8.89, -7.13, 5.32], ["Cu", 10.7, -5.32, 5.33], ["Cu", 12.47, -3.55, 5.36], ["Cu", 14.25, -1.78, 5.36], ["Cu", 12.5, -5.31, 7.15], ["Cu", 14.27, -3.55, 7.15], ["Cu", 1.75, -3.58, -1.78], ["Cu", 5.36, 0.01, -1.82], ["Cu", 3.56, -3.62, 0.0], ["Cu", 5.39, -1.81, 0.0], ["Cu", 7.13, -0.01, 0.02], ["Cu", 8.91, 1.8, 0.0], ["Cu", 10.7, 3.6, -0.01], ["Cu", 3.55, -5.36, 1.79], ["Cu", 5.36, -3.6, 1.8], ["Cu", 7.12, -1.8, 1.8], ["Cu", 8.88, -0.02, 1.8], ["Cu", 3.56, -7.14, 3.57], ["Cu", 5.34, -5.36, 3.57], ["Cu", 7.13, -3.58, 3.58], ["Cu", 8.9, -1.79, 3.59], ["Cu", 10.69, -0.02, 3.6], ["Cu", 5.34, -7.13, 5.35], ["Cu", 7.12, -5.34, 5.35], ["Cu", 8.91, -3.56, 5.36], ["Cu", 10.69, -1.79, 5.37], ["Cu", 5.31, -8.9, 7.12], ["Cu", 7.13, -7.1, 7.11], ["Cu", 8.89, -5.32, 7.14], ["Cu", 1.73, -1.8, 0.01], ["Cu", 5.35, 1.82, 0.02], ["Cu", 1.75, -3.6, 1.8], ["Cu", 5.38, 0.02, 1.82], ["Cu", 3.56, -3.62, 3.62], ["Cu", 3.56, -5.37, 5.38], ["Cu", 3.56, -7.13, 7.15], ["Cu", 7.12, -16.06, -1.78], ["Rh", 14.24, 0.0, -3.57], ["Rh", 10.7, -7.12, 7.13], ["Rh", 3.56, -1.81, -1.82], ["Rh", 10.7, 1.78, 1.8], ["Rh", 3.56, 0.03, 0.01], ["Rh", 3.56, -1.81, 1.83]]}, "run_times": ["relaxations with the learned potential PET-MAD, and not DFT, 4 runs (208 atoms): 21 to 42 s each on 4 vCPUs (AMD EPYC, Intel Xeon).", "PBEsol relaxation, in VASP, 4 runs (208 atoms): 685 to 1,319 s each on 32 vCPUs (AMD EPYC, Intel Xeon).", "r²SCAN single point with optical matrix elements, in VASP, 6 runs (208 atoms): 2,275 to 10,385 s each on 32 vCPUs (AMD EPYC, Intel Xeon).", "PBEsol single point with optical matrix elements, in VASP, 6 runs (208 atoms): 2,152 to 4,349 s each on 32 vCPUs (AMD EPYC, Intel Xeon).", "LDA single point with optical matrix elements, in VASP, 6 runs (208 atoms): 2,284 to 3,854 s each on 32 vCPUs (AMD EPYC, Intel Xeon)."]}